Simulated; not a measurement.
{"formula": "Ti6NiS2", "space_group": "P-62m", "property": "Bader charges", "method": {"name": "r²SCAN, with Bader's analysis of the density", "program": "our DFT code", "known_error": "In our tests on over 100 crystals, our DFT code's and VASP's mean charges of an element differed by 0.01 e in the median, and by about 0.3 e at most, in perchlorates, where our DFT code's match a calculation with all the electrons."}, "notes": ["Sites are numbered by element in the order of the structure's list, and are given only where an element's atoms differ by 0.05 e or more.", "A Bader charge is not an oxidation state: in a salt it's usually smaller, and in an alloy it also counts how the atoms share the space.", "Our own script averages the atoms' charges, and gives any maximum of the density on a bond between two like atoms of a non-metal or metalloid to those atoms.", "Electrons between the atoms, as in an electride, count as an atom's unless the density has a maximum there."], "structure": {"cell": {"a": 6.687, "c": 3.359}, "sites": [["Ti", "3f", 0.4178, 0, 0], ["Ti", "3g", 0.7456, 0, 0.5], ["Ni", "1a", 0, 0, 0], ["S", "2d", "1/3", "2/3", 0.5]], "relaxed_in": "r²SCAN", "starting_structure": "a calculated one from the Open Quantum Materials Database"}, "values": {"mean_charges_e": {"Ti": 0.97, "Ni": -2.21, "S": -1.8}, "charges_of_unlike_sites_e": {"Ti1": 0.93, "Ti2": 1.01}, "mean_basin_volumes_Å3": {"Ti": 11.8, "Ni": 19.4, "S": 19.9}}, "ground_state": {"method": "r²SCAN", "program": "our DFT code", "energy_above_hull_meV_per_atom": 33, "magnetic_order": "none"}, "run_times": {"this_property": ["Our DFT code, r²SCAN single point with Bader charges (9 atoms, 960 k-points): 58 s on 4 vCPUs (AMD EPYC)."]}}